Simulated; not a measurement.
{"material": "amorphous Si₇₅Zr₂₅ oxynitride with 62% N", "nominal_atomic_percent": {"N": 37.46, "O": 22.96, "Si": 29.68, "Zr": 9.89}, "how_its_cells_were_made": "The learned potential PET-MAD-S 1.6 cooled 6 melts of about 101 atoms (starting temperature 3600 to 4200 K) at 80 to 92 K/ps, with its pressure corrected to DFT's, to 45% of their starting temperature, and then to 300 K in a few ps. VASP, in r²SCAN+rVV10 without spin, then relaxed each glass's atoms and volume at 0 K. Springs kept the hot anions from pairing. So fast a quench leaves more disorder than a real glass has, and the composition may really crystallise or unmix.", "cell": "Number 4 of 6. One cell's values scatter about the glass's.", "atoms_in_the_cell": {"N": 38, "O": 23, "Si": 30, "Zr": 10}, "structure": {"method": "A learned potential's quench, last relaxed in r²SCAN+rVV10 by our DFT code.", "cubic_cell_side_angstrom": 10.636, "positions_angstrom": {"N": [[2.76, 2.32, 4.7], [1.66, 1.99, 10.56], [8.48, 1.63, 5.26], [2.47, 10.4, 6.4], [4.45, 4.4, 8.01], [8.89, 3.94, 9.22], [0.01, 3.24, 5.98], [0.14, 0.41, 6.03], [4.79, 10.37, 4.9], [8.96, 5.86, 1.02], [2.21, 4.42, 0.58], [0.48, 8.39, 7.91], [1.09, 8.39, 4.99], [6.4, 8.25, 3.31], [9.29, 1.62, 8.12], [6.96, 3.34, 7.39], [8.34, 9.54, 4.6], [2.41, 7.37, 10.62], [2.86, 10.11, 0.44], [1.17, 0.25, 8.7], [4.96, 3.88, 5.24], [10.56, 10.4, 0.25], [2.32, 4.82, 6.05], [5.41, 3.28, 2.63], [5.81, 5.72, 2.4], [10.4, 5.84, 7.31], [8.39, 10.04, 7.22], [10.11, 3.27, 0.83], [1.91, 3.4, 8.24], [8.23, 7.33, 6.56], [1.05, 2.36, 2.55], [5.11, 4.45, 10.55], [3.71, 1.14, 2.42], [9.25, 7.77, 9.61], [9.19, 0.78, 2.49], [9.34, 3.51, 3.4], [3.31, 8.88, 8.26], [8.84, 8.66, 1.78]], "O": [[8.41, 4.6, 5.49], [8.94, 7.06, 3.87], [4.06, 7.68, 4.51], [8.09, 10.29, 10.48], [5.9, 10.3, 8.67], [4.49, 8.12, 1.48], [7.46, 3.74, 0.96], [1.55, 0.07, 3.75], [7.01, 1.81, 9.7], [6.85, 7.44, 0.63], [5.69, 10.61, 0.74], [0.45, 5.88, 9.9], [6.03, 8.68, 6.12], [2.15, 8.39, 2.47], [6.74, 0.84, 3.33], [0.39, 5.77, 4.74], [4.57, 1.83, 6.96], [4.74, 6.88, 9.3], [2.48, 6.23, 8.27], [0.95, 6.12, 2.09], [6.87, 5.77, 8.77], [4.27, 1.58, 10.27], [3.4, 5.0, 3.65]], "Si": [[5.84, 7.38, 1.92], [3.22, 3.94, 4.92], [6.57, 0.26, 10.01], [10.54, 6.96, 8.77], [9.96, 2.32, 2.37], [5.97, 4.24, 1.35], [1.53, 5.99, 0.52], [8.49, 7.44, 0.49], [5.1, 4.65, 3.55], [5.28, 8.78, 4.56], [2.8, 4.78, 7.66], [1.46, 0.28, 10.42], [1.83, 9.54, 7.81], [1.27, 10.04, 5.19], [7.88, 2.61, 8.59], [4.15, 0.54, 0.89], [9.2, 10.24, 1.2], [2.27, 1.43, 3.28], [9.15, 3.21, 5.07], [2.97, 8.54, 1.1], [5.39, 5.41, 9.21], [7.69, 8.89, 6.22], [1.25, 3.14, 1.08], [8.79, 4.33, 0.27], [0.56, 4.82, 6.12], [5.36, 3.29, 6.91], [3.26, 7.43, 9.09], [8.19, 0.55, 3.94], [8.12, 8.39, 3.33], [9.21, 0.77, 6.58]], "Zr": [[0.11, 2.73, 9.18], [5.07, 1.6, 3.98], [4.62, 10.28, 7.03], [9.76, 5.5, 2.88], [10.12, 7.43, 5.82], [9.71, 9.82, 8.93], [8.17, 5.36, 7.37], [2.24, 7.11, 3.89], [1.66, 1.81, 6.55], [3.45, 3.26, 9.91]]}}, "density": {"method": "The volume that VASP's r²SCAN+rVV10 gave after the learned potential's quench.", "known_error": "It was 4% from the measured density (root mean square) in 45 oxide glasses and dense films.", "g_per_cm3": 3.66}, "thermal_conductivity": {"method": "Calculated by the harmonic theory of Allen and Feldman, in r²SCAN+rVV10 without spin, by our plane-wave PAW DFT code. That relaxed the cell's atoms again at its volume, to 0.003 eV/Å, and found its force constants by perturbation theory, at 500 eV and Γ. They were interpolated to 4×4×4 wavevectors, with the long-ranged forces of the Born charges. A mode's diffusivity sums its couplings to the others by the heat flux, and we gave that sum's delta function a Gaussian's standard deviation of 1.6 meV, which is four spacings of the lower half of the modes. The modes have Bose–Einstein statistics, and the structure is frozen at every temperature. Anharmonicity, the long free paths of sound waves, any electrons' heat and a film's interfaces are left out.", "known_error": "It usually reads low, and it failed its check on films. For about 55 bulk oxide glasses at room temperature, it gave a median 0.8 of the measured value, and 0.65 to 1.1 for eight in ten. About a quarter of those were measured as diffusivities, which we multiplied by our own heat capacities. For 19 oxide and nitride films the median was 0.8 too, but that range was 0.5 to 1.6, and it predicted the changes between one laboratory's films no better than assuming none. In–Zn and In–Ga–Zn oxides read 0.45 to 0.75, and no oxide of Hf or Zr could be checked. Other temperatures are nearly unchecked, and the cold values can be much lower still, as Si₃N₄'s was at 100 K.", "at_300_k_w_per_m_k": 0.981, "along_x_y_and_z_at_300_k_w_per_m_k": [0.957, 0.958, 1.03], "by_temperature_w_per_m_k": {"100 K": 0.418, "150 K": 0.623, "200 K": 0.777, "250 K": 0.893, "300 K": 0.981, "400 K": 1.1, "500 K": 1.18, "600 K": 1.23}}, "dielectric_response": {"method": "Perturbation theory in r²SCAN+rVV10 by our DFT code, on a shifted 2×2×2 mesh, with the ions' part from the harmonic modes at Γ. One soft mode can dominate that part in a cell.", "known_error": "These weren't themselves checked against measurements. In 356 oxide cells both constants were a median 2% above those of a method in VASP, whose static constant erred by about 25% against measured oxides. That one was 1.6 to 1.8 times too high for five of nine films with much La or Zr, and only 0.4 to 0.6 of the four highest measured constants, those of Nb₂O₅, SrTa₂O₆, LaLuO₃ and a bismuth borate.", "electronic_dielectric_constant": 4.26, "static_dielectric_constant": 10.8, "mean_born_charges_e": {"N": -2.55, "O": -2.17, "Si": 3.4, "Zr": 4.5}}, "run_times": ["r²SCAN+rVV10 relaxation, perturbation theory with a field and Allen–Feldman sums in our DFT code (101 atoms): 487 s on 16 vCPUs (AMD EPYC)."]}